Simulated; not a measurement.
{"formula": "Y8PtZn2", "space_group": "C2/m", "property": "magnetic ordering temperature, exchange couplings and magnons", "method": {"name": "r²SCAN linear response, with a classical Monte Carlo", "program": "The DFT code and UppASD 6.0.2"}, "notes": ["The spins are turned slightly, with all the electrons free to relax, and the energy is mapped on E = −Σ J e·e over pairs of unit vectors, so a positive J favours parallel spins.", "The response is on a k-mesh of 360 points, with 122 empty bands and a smearing of 0.1 eV.", "The model leaves out anisotropy, which can hold a collinear order against a small gain.", "The Curie–Weiss temperature is much rougher than an ordering temperature, and can have the wrong sign where couplings compete.", "A coupling's neighbours are the number of such pairs that an atom of its first site has, on average.", "An element's sites are numbered as they come in the structure.", "The values leave out spin–orbit coupling."], "caution": "Some of these results are doubtful; see the notes after them.", "structure": {"cell": {"a": 17.752, "b": 5.105, "c": 6.731, "beta": 103.07}, "sites": [["Y", "4i", 0.0885, 0, 0.4393], ["Y", "4i", 0.1605, 0, 0.9694], ["Y", "4i", 0.2958, 0, 0.6708], ["Y", "4i", 0.4704, 0, 0.2177], ["Pt", "2a", 0, 0, 0], ["Zn", "4i", 0.309, 0, 0.2601]], "relaxed_in": "r²SCAN", "starting_structure": "a calculated one from the Alexandria database"}, "values": {"curie_temperature_K": null, "mean_field_temperature_K": null, "curie_weiss_temperature_K": 35, "model_keeps_the_order": false, "magnon_bandwidth_meV": null, "mean_spins_with_what_they_induce_μB": {"Y1": 0.28}, "chief_couplings": [{"pair": "Y1–Y1", "distance_Å": 3.42, "neighbours": 1, "J_meV": 3.24}, {"pair": "Y1–Y1", "distance_Å": 5.11, "neighbours": 2, "J_meV": 0.64}, {"pair": "Y1–Y1", "distance_Å": 6.04, "neighbours": 1, "J_meV": 0.4}, {"pair": "Y1–Y1", "distance_Å": 6.14, "neighbours": 2, "J_meV": 0.78}, {"pair": "Y1–Y1", "distance_Å": 6.16, "neighbours": 2, "J_meV": -0.32}, {"pair": "Y1–Y1", "distance_Å": 7.91, "neighbours": 2, "J_meV": 0.47}, {"pair": "Y1–Y1", "distance_Å": 8.45, "neighbours": 4, "J_meV": 0.33}]}, "ground_state": {"method": "r²SCAN", "program": "dft", "energy_above_hull_meV_per_atom": 67, "magnetic_order": "ferromagnetic"}, "notes_on_the_results": {"notes": ["No d or f shell in it has a moment of over 0.25 μB, so the model takes the atoms with the largest moments for its spins. Such moments needn't act as rigid spins, so its temperatures may be far off.", "In this calculation it is a metal.", "All of one atom's couplings add up to: Y1 +9.10 meV. The model fades them out between 7 and 14 Å, and each sum is of the faded ones, though the chief couplings are given whole.", "Cooled in UppASD, the model ends in another collinear order, 0.89 meV per spin below this order. That gain is 16.3% of the cooled state's energy. In that state the Y1–Y1 pairs at 6.16 Å that are parallel in this order have a mean cosine of −1.00, and the Y1–Y1 pairs at 10.18 Å that are parallel in this order have a mean cosine of −0.33.", "In a classical Monte Carlo (UppASD) the cooled state orders at 31 K, against 42 K in mean field. Since that state isn't the collinear order that was calculated, neither of its temperatures is given as a value. Couplings from small turns may not hold so far from the calculated order, so they suggest only that turning some spins would lower it. Moments this small change their size as they turn, which the model leaves out, so the temperatures may be wrong by a factor of two or more.", "The remaining notes are on the crystal's structure and ground state.", "DFT often gives a metal weak moments that the real one lacks, so this one's may not be real."]}, "run_times": {"this_property": ["r²SCAN single point (11 atoms, 64 k-points, spin-polarised, light settings): 33 s on 4 vCPUs (AMD EPYC).", "r²SCAN single point with exchange couplings (11 atoms, 360 k-points, spin-polarised): 28 min on 16 vCPUs (AMD EPYC).", "UppASD, classical Heisenberg Monte Carlo temperature scan with the model's ground state (2 spins and 72 couplings per cell, supercells of some thousands of spins): 47 s on 16 vCPUs (AMD EPYC).", "Together these used 7.7 vCPU-hours."]}}